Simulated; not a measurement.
{"formula": "NaRuCl5", "space_group": "C2/c", "property": "magnetic ground state among collinear orders", "method": {"name": "r²SCAN+rVV10", "program": "dft", "known_error": "On insulators without a U in our tests, it told rightly whether a magnet has a net moment or is an antiferromagnet in 124 of 135, missed measured ordered moments by 0.4 μB on average, and gave an order to 9 of 22 that really have none. Its competing phases and elements may have used any of our builds. Put on one zero, their energies agreed within 0.13 meV per atom in nine of ten, but about one magnetic run in fifty ended in another state."}, "notes": ["The moments are spins alone, and a site's is that within a sphere whose radius is about 0.4 of its atom's shortest bond. That holds only a third to three quarters of a 4d or 5d ion's spin.", "A label such as Cl2 counts that element's sites, in the structure's order.", "Without a U, the gap in r²SCAN+rVV10 of a compound with moments on an open d shell can be several times too narrow."], "caution": "Some of these results are doubtful; see the notes after them.", "values": {"magnetic_order": "antiferromagnetic", "kind_of_order_is_decided_in_this_method": true, "net_moment_μB_per_formula_unit": 0.0, "site_moments_μB": {"Ru": [1.26, -1.26], "Cl2": [0.1, -0.1], "Cl3": [0.04, -0.04]}, "list_of_orders": [{"order": "the ground state's order (spins opposed in all of the Ru–Ru pairs at 4.24 Å and all at 6.49 Å)", "energy_meV_per_magnetic_atom": -11.5}, {"order": "spins opposed in all of the Ru–Ru pairs at 4.24 Å and half at 6.49 Å", "energy_meV_per_magnetic_atom": -9.9}, {"order": "spins opposed in all of the Ru–Ru pairs at 4.24 Å and none at 6.49 Å", "energy_meV_per_magnetic_atom": -8.1}, {"order": "spins opposed in half of the Ru–Ru pairs at 4.24 Å and all at 6.49 Å", "energy_meV_per_magnetic_atom": -5.5}, {"order": "parallel spins", "energy_meV_per_magnetic_atom": 0}]}, "structure": {"cell": {"a": 7.433, "b": 10.572, "c": 8.471, "beta": 105.38}, "sites": [["Na", "4e", 0, 0.4001, 0.25], ["Ru", "4a", 0, 0, 0], ["Cl", "4e", 0, 0.1002, 0.25], ["Cl", "8f", 0.1292, 0.1842, 0.6225], ["Cl", "8f", 0.1993, 0.4204, 0.9716]], "relaxed_in": "r²SCAN+rVV10", "starting_structure": "a calculated one from the Alexandria database"}, "ground_state": {"method": "r²SCAN+rVV10", "program": "dft", "energy_above_hull_meV_per_atom": 50}, "notes_on_the_results": {"notes": ["By their coarse meshes of k-points, the list's energies can be several meV off.", "The crystal's relaxation moved far from the starting structure.", "The crystal's strongest bonds, judged by their lengths, formed layers before its relaxation, and now form a three-dimensional network.", "Spins are opposed in all of the Ru–Ru pairs at 4.24 Å. The spins form alternating (011) layers, 3.2 Å apart.", "This is the lowest state found from 14 collinear starts. The list's distances and energies, per Ru, are from rougher runs with fewer k-points, on the structure relaxed from parallel spins. With the two compared states relaxed and with the full k-points, this state lies 12.8 meV per Ru below parallel spins. The list leaves out further states, from −3.3 up. In the list, the state at 0 is a metal.", "The ground state leaves out spin–orbit coupling, which is strong on Ru, and can change or remove the moments, and with them the order and any gap."]}}